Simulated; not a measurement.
{"formula": "GeSe", "space_group": "Pmmn", "property": "orbital make-up of the electronic states", "method": {"name": "r²SCAN, with Löwdin's projections of the states", "program": "our DFT code", "known_error": "In our tests on 61 crystals, our DFT code and VASP agreed within 0.05 eV on a centre and 1 point on a share nine times in ten, but another choice of orbitals often changes a share by 10 to 60% of itself, and typically moves a centre by 0.1 eV, or by 0.3 for an early metal's d and 0.7 for a metal's p."}, "notes": ["Our DFT code projects the states on free atoms' orbitals, made orthogonal by Löwdin's method, and our own script averages over energy, so counts and shares are approximate.", "A shell's centre is the mean energy of the middle 80% of its filled states, over all its element's atoms, and its marks are the means around their 10% and 90% points. Its count includes its share of the bonds, so a formally empty shell has one too.", "Energies are from the valence-band top, and states are counted down to −17 eV. A shell may have gaps between its marks, so its centre is a mean and needn't be a level. Weight in a distant band can pull a mark far out, and the centre too.", "The shares of the highest filled and the lowest empty state are means over any states that are degenerate with them. Those within 0.3 eV can differ, since a flatter band nearby can outweigh that state.", "The rest of the states lies in shells that aren't named, such as most elements' outer s, or in no orbital, as between the atoms.", "These states are calculated without spin–orbit coupling, which would split Se 4p."], "caution": "The crystal's structure or ground state is in some doubt; see the notes after the results.", "structure": {"origin_choice": 2, "cell": {"a": 3.895, "b": 5.701, "c": 4.275}, "sites": [["Ge", "2a", 0.25, 0.25, 0.1815], ["Se", "2b", 0.25, 0.75, 0.2195]], "relaxed_in": "r²SCAN", "starting_structure": "a calculated one from the Alexandria database"}, "values": {"filled_shells": {"Ge 4s": {"electrons_per_atom": 1.9, "centre_eV": -7.64, "lower_mark_eV": -11.3, "upper_mark_eV": -1.7}, "Ge 4p": {"electrons_per_atom": 1.9, "centre_eV": null, "lower_mark_eV": null, "upper_mark_eV": -1.8}, "Se 4p": {"electrons_per_atom": 4.3, "centre_eV": -3.85, "lower_mark_eV": -7.8, "upper_mark_eV": -1.6}}, "shares_within_0.3_eV_of_the_valence_band_top_percent": {"Se 4p": 51, "Ge 4s": 29, "Ge 4p": 14, "the rest": 6}, "shares_within_0.3_eV_of_the_conduction_band_bottom_percent": {"Ge 4p": 74, "Se 4p": 7, "Ge 4s": 2, "the rest": 16}, "shares_of_the_highest_filled_state_percent": {"Se 4p": 60, "Ge 4s": 36, "Ge 4p": 1, "the rest": 4}, "shares_of_the_lowest_empty_state_percent": {"Ge 4p": 72, "Se 4p": 2, "Ge 4s": 1, "the rest": 25}}, "ground_state": {"method": "r²SCAN", "program": "our DFT code", "energy_above_hull_meV_per_atom": 85, "magnetic_order": "none"}, "notes_on_the_results": {"notes": ["Part of Ge 4p lies far down, among the s bands, which pull its lower mark down to −13.0 eV, and can pull its centre too, which comes out at −4.75 eV, so neither is given as a value.", "The remaining notes are on the crystal's structure and ground state.", "Another structure of this formula, one from Alexandria in space group R-3m, lies 82 meV per atom below the crystal.", "Another structure of this formula, a measured one (COD 1528768) in space group Pnma, lies 49 meV per atom below the crystal.", "In r²SCAN, a gap as narrow as this crystal's is often half the real one, or less."]}, "run_times": {"this_property": ["Our DFT code, r²SCAN single point with density of states (4 atoms, 280 k-points, 1,820-point k-mesh for the density of states): 20 s on 4 vCPUs (AMD EPYC)."]}}